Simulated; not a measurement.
{"material": "monolayer PdSe₂ on ZrTe₂", "family": "contacts to monolayer semiconductors", "design": {"channel": "PdSe2", "contact": "ZrTe2", "face": null}, "system": "monolayer PdSe₂ on ZrTe₂", "channel": "PdSe₂", "contact": "ZrTe₂", "contact_structure": "1T", "contact_face": "(0001)", "method": "One unstrained sheet on a slab of the contact, relaxed in r²SCAN+rVV10 by our DFT code, with 0.1 eV of Gaussian smearing, from a structure that the learned potential PET-MAD had chosen and relaxed. The free sheet's HSE06 band edges, with spin–orbit shifts from r²SCAN in VASP, are placed by the electrostatic potential at the sheet's innermost atoms. The values are the cells' weighted mean.", "check_against_measurements": {"summary": "Against published spectra of 18 monolayers on clean conductors (such as those of Bruix et al.), hole barriers were 0.20 eV off (root mean square, and 0.64 at worst), and the change from one channel to another 0.13 eV off, while three monolayer transistors' electron barriers (Xing et al. and Liu et al.) were 0.16 to 0.63 eV under the calculated ones. The change from one contact to another is much less sure: in those spectra it was 0.23 eV off, no better than predicting no change (0.20), and in devices, mostly of thicker flakes that were calculated as one sheet, it was 0.34 eV off against 0.42, a gain that rests on one laboratory's series, with only 5 of 14 large calculated changes measured at half their size or more. One more measured contact gave no result, as its relaxation didn't settle. A later comparison, with one spectrum each of MoSSe, WSSe, PtTe₂, phosphorene, arsenene and PbI₂ (such as that of Sakano et al.), was worse: their hole barriers were 0.38 eV off (0.73 for phosphorene), and a change of channel 0.41 eV, against 0.73 for predicting none. Beyond those, only the dichalcogenides of Mo and W, PtSe₂, InSe and GaSe were compared. The other properties, the metallic compounds and most of the other contacts weren't.", "properties": {"electron barrier": {"bar": "missed, with an error of 0.23 eV in a change of contact in spectra, against 0.20 for predicting no change, though it met the bar in devices and, over all the spectra, for a change of channel", "least_change_taken_as_resolved": "0.45 eV"}, "hole barrier": {"bar": "missed, with an error of 0.23 eV in a change of contact in spectra, against 0.20 for predicting no change, though it met the bar in devices and, over all the spectra, for a change of channel", "least_change_taken_as_resolved": "0.45 eV"}}, "failed": {"a barrier's change between two contacts, against spectra": "an error in a change of 0.23 eV, against a bar of 0.40 and 0.20 for predicting no change, though it beat that against devices"}}, "limits": "This is an ideal, clean and static contact to an undoped sheet, unlike a metal that is evaporated straight onto one. The free sheet's edges are moved rigidly, which leaves out the contact's screening of the gap and the mixing of their states. Barriers read from transistors can be far lower. Only pure Fe, Co and Ni have spin, and no charge density wave is looked for, though a contact's free top layer can relax into one. The sheet can shift one thin slab's work function by up to about 0.3 eV.", "definitions": "The electron barrier is the sheet's conduction edge less the Fermi level, and the hole barrier the Fermi level less its valence edge. The spacing is between the two facing planes of atoms. The work of separation parts the two without letting either relax.", "free_sheet": {"structure": "pentagonal", "lattice_A": [5.642, 5.847], "ionisation_energy_eV": 5.971, "electron_affinity_eV": 3.726}, "values": {"electron_barrier_eV": 1.273, "hole_barrier_eV": 0.972, "work_function_of_slab_underside_eV": 5.019, "vacuum_level_change_on_adding_sheet_eV": 0.009, "rigid_work_of_separation_J_per_m2": 0.265, "spacing_between_outer_planes_A": 3.268}, "cells": [{"contact_thickness": "2 layers", "contact_strains": [0.0247, -0.0277], "area_A2": 164.92, "weight": 1, "values": {"electron_barrier_eV": 1.273, "hole_barrier_eV": 0.972, "work_function_of_slab_underside_eV": 5.019, "vacuum_level_change_on_adding_sheet_eV": 0.009, "rigid_work_of_separation_J_per_m2": 0.265, "spacing_between_outer_planes_A": 3.268}, "largest_force_eV_per_A": 0.006, "structure_from_learned_potential": {"cell_A": [[5.642, 5.847, 0.0], [-16.925, 11.693, 0.0], [0.0, 0.0, 29.382]], "symbols": ["Se", "Se", "Pd", "Pd", "Se", "Se", "Se", "Se", "Pd", "Pd", "Se", "Se", "Se", "Se", "Pd", "Pd", "Se", "Se", "Se", "Se", "Pd", "Pd", "Se", "Se", "Se", "Se", "Pd", "Pd", "Se", "Se", "Te", "Te", "Te", "Te", "Te", "Te", "Te", "Te", "Te", "Te", "Te", "Te", "Zr", "Zr", "Zr", "Zr", "Zr", "Zr", "Zr", "Zr", "Zr", "Zr", "Zr", "Zr", "Te", "Te", "Te", "Te", "Te", "Te", "Te", "Te", "Te", "Te", "Te", "Te", "Te", "Te", "Te", "Te", "Te", "Te", "Te", "Te", "Te", "Te", "Te", "Te", "Zr", "Zr", "Zr", "Zr", "Zr", "Zr", "Zr", "Zr", "Zr", "Zr", "Zr", "Zr", "Te", "Te", "Te", "Te", "Te", "Te", "Te", "Te", "Te", "Te", "Te", "Te"], "positions_A": [[-20.243, 23.794, 22.199], [-18.597, 26.7, 22.209], [-18.035, 24.478, 21.377], [-15.228, 27.416, 21.414], [-17.454, 28.131, 20.704], [-15.794, 25.149, 20.651], [-14.602, 17.938, 22.28], [-13.011, 20.859, 22.285], [-12.408, 18.639, 21.44], [-9.583, 21.566, 21.475], [-11.819, 22.274, 20.813], [-10.19, 19.334, 20.675], [-14.669, 23.822, 22.274], [-13.033, 26.755, 22.277], [-12.427, 24.506, 21.557], [-9.588, 27.413, 21.513], [-11.811, 28.053, 20.707], [-10.204, 25.172, 20.817], [-8.947, 12.088, 22.382], [-7.369, 15.047, 22.326], [-6.757, 12.809, 21.541], [-3.914, 15.718, 21.534], [-6.142, 16.391, 20.812], [-4.55, 13.5, 20.742], [-9.005, 17.977, 22.216], [-7.355, 20.885, 22.244], [-6.759, 18.643, 21.502], [-3.934, 21.568, 21.485], [-6.164, 22.225, 20.688], [-4.498, 19.289, 20.838], [-10.357, 13.589, 17.39], [-6.594, 12.612, 17.529], [-13.18, 10.66, 17.428], [-9.406, 9.694, 17.54], [-5.628, 8.68, 17.546], [-1.819, 7.682, 17.57], [1.958, 6.681, 17.422], [-8.439, 5.763, 17.593], [-4.627, 4.76, 17.533], [-0.878, 3.752, 17.408], [2.865, 2.836, 17.405], [0.044, -0.092, 17.365], [-10.958, 11.287, 15.696], [-7.196, 10.334, 15.777], [-8.121, 14.231, 15.683], [-10.003, 7.398, 15.798], [-6.252, 6.409, 15.806], [-2.468, 5.467, 15.736], [1.281, 4.468, 15.634], [-3.412, 9.346, 15.818], [0.337, 8.368, 15.754], [-1.549, 1.55, 15.613], [-14.697, 12.293, 15.608], [-11.898, 15.209, 15.598], [-8.728, 11.955, 13.945], [-4.976, 11.0, 14.025], [-11.534, 9.025, 13.944], [-7.806, 8.074, 14.019], [-4.069, 7.134, 14.012], [-0.314, 6.171, 13.929], [3.459, 5.169, 13.832], [-1.245, 10.046, 14.007], [-3.15, 3.251, 13.932], [0.648, 2.247, 13.841], [-12.485, 12.931, 13.859], [-9.668, 15.864, 13.864], [-10.343, 13.642, 10.549], [-6.582, 12.668, 10.549], [-13.164, 10.719, 10.549], [-9.403, 9.744, 10.549], [-5.642, 8.77, 10.549], [-1.88, 7.795, 10.549], [1.88, 6.821, 10.549], [-8.462, 5.847, 10.549], [-4.701, 4.872, 10.549], [-0.94, 3.898, 10.549], [2.821, 2.923, 10.549], [0.0, 0.0, 10.549], [-10.97, 11.368, 8.776], [-7.209, 10.394, 8.776], [-8.149, 14.292, 8.776], [-10.029, 7.471, 8.776], [-6.268, 6.496, 8.776], [-2.507, 5.522, 8.776], [1.254, 4.547, 8.776], [-3.448, 9.419, 8.776], [0.313, 8.445, 8.776], [-1.567, 1.624, 8.776], [-14.731, 12.343, 8.776], [-11.91, 15.266, 8.776], [-8.776, 12.018, 7.0], [-5.015, 11.044, 7.0], [-11.596, 9.095, 7.0], [-7.836, 8.12, 7.0], [-4.074, 7.146, 7.0], [-0.313, 6.171, 7.0], [3.448, 5.197, 7.0], [-1.254, 10.069, 7.0], [-3.134, 3.248, 7.0], [0.627, 2.274, 7.0], [-12.537, 12.992, 7.0], [-9.716, 15.916, 7.0]]}, "structure_after_dft": {"cell_A": [[5.642, 5.847, 0.0], [-16.925, 11.693, 0.0], [0.0, 0.0, 29.382]], "symbols": ["Se", "Se", "Pd", "Pd", "Se", "Se", "Se", "Se", "Pd", "Pd", "Se", "Se", "Se", "Se", "Pd", "Pd", "Se", "Se", "Se", "Se", "Pd", "Pd", "Se", "Se", "Se", "Se", "Pd", "Pd", "Se", "Se", "Te", "Te", "Te", "Te", "Te", "Te", "Te", "Te", "Te", "Te", "Te", "Te", "Zr", "Zr", "Zr", "Zr", "Zr", "Zr", "Zr", "Zr", "Zr", "Zr", "Zr", "Zr", "Te", "Te", "Te", "Te", "Te", "Te", "Te", "Te", "Te", "Te", "Te", "Te", "Te", "Te", "Te", "Te", "Te", "Te", "Te", "Te", "Te", "Te", "Te", "Te", "Zr", "Zr", "Zr", "Zr", "Zr", "Zr", "Zr", "Zr", "Zr", "Zr", "Zr", "Zr", "Te", "Te", "Te", "Te", "Te", "Te", "Te", "Te", "Te", "Te", "Te", "Te"], "positions_A": [[-20.249, 23.763, 22.159], [-18.617, 26.67, 22.179], [-18.05, 24.459, 21.344], [-15.241, 27.395, 21.369], [-17.466, 28.115, 20.669], [-15.815, 25.144, 20.609], [-14.605, 17.915, 22.201], [-13.03, 20.827, 22.21], [-12.42, 18.619, 21.368], [-9.596, 21.552, 21.411], [-11.824, 22.276, 20.753], [-10.216, 19.34, 20.604], [-14.667, 23.789, 22.222], [-13.057, 26.723, 22.224], [-12.441, 24.49, 21.506], [-9.597, 27.398, 21.455], [-11.819, 28.049, 20.66], [-10.23, 25.172, 20.753], [-8.954, 12.061, 22.329], [-7.398, 15.017, 22.251], [-6.77, 12.787, 21.492], [-3.922, 15.699, 21.497], [-6.137, 16.38, 20.752], [-4.564, 13.489, 20.703], [-9.008, 17.942, 22.118], [-7.38, 20.85, 22.17], [-6.77, 18.62, 21.427], [-3.947, 21.545, 21.4], [-6.175, 22.214, 20.617], [-4.51, 19.27, 20.768], [-10.36, 13.581, 17.334], [-6.604, 12.607, 17.459], [-13.182, 10.648, 17.37], [-9.406, 9.692, 17.471], [-5.642, 8.675, 17.482], [-1.829, 7.677, 17.516], [1.957, 6.671, 17.38], [-8.447, 5.761, 17.529], [-4.64, 4.761, 17.479], [-0.886, 3.741, 17.363], [2.868, 2.823, 17.353], [0.042, -0.103, 17.315], [-10.962, 11.305, 15.625], [-7.201, 10.346, 15.695], [-8.13, 14.245, 15.616], [-10.006, 7.409, 15.721], [-6.243, 6.421, 15.734], [-2.463, 5.464, 15.682], [1.282, 4.473, 15.592], [-3.418, 9.356, 15.758], [0.342, 8.376, 15.7], [-1.55, 1.551, 15.566], [-14.708, 12.3, 15.547], [-11.894, 15.213, 15.53], [-8.736, 11.962, 13.876], [-4.976, 11.004, 13.959], [-11.547, 9.035, 13.882], [-7.81, 8.075, 13.951], [-4.064, 7.133, 13.955], [-0.314, 6.169, 13.886], [3.45, 5.171, 13.784], [-1.245, 10.039, 13.955], [-3.148, 3.248, 13.882], [0.644, 2.251, 13.793], [-12.496, 12.941, 13.798], [-9.676, 15.875, 13.798], [-10.343, 13.642, 10.663], [-6.582, 12.668, 10.663], [-13.164, 10.719, 10.663], [-9.403, 9.744, 10.663], [-5.642, 8.77, 10.663], [-1.88, 7.795, 10.663], [1.88, 6.821, 10.663], [-8.462, 5.847, 10.663], [-4.701, 4.872, 10.663], [-0.94, 3.898, 10.663], [2.821, 2.923, 10.663], [0.0, 0.0, 10.663], [-10.97, 11.368, 8.891], [-7.209, 10.394, 8.891], [-8.149, 14.292, 8.891], [-10.029, 7.471, 8.891], [-6.268, 6.496, 8.891], [-2.507, 5.522, 8.891], [1.254, 4.547, 8.891], [-3.448, 9.419, 8.891], [0.313, 8.445, 8.891], [-1.567, 1.624, 8.891], [-14.731, 12.343, 8.891], [-11.91, 15.266, 8.891], [-8.776, 12.018, 7.112], [-5.015, 11.044, 7.112], [-11.596, 9.095, 7.112], [-7.836, 8.12, 7.112], [-4.074, 7.146, 7.112], [-0.313, 6.171, 7.112], [3.448, 5.197, 7.112], [-1.254, 10.069, 7.112], [-3.134, 3.248, 7.112], [0.627, 2.274, 7.112], [-12.537, 12.992, 7.112], [-9.716, 15.916, 7.112]]}}], "notes_on_the_results": {"notes": ["the contact's top layer has distorted, by up to 0.12 Å, as in a charge density wave that fits this cell or by the sheet's pull, while the slab's bottom was held flat, so the barriers and the step in the vacuum level include any change that this makes in the contact"]}, "run_times": ["starting structure from the learned potential PET-MAD (102 atoms): 54 s on 16 vCPUs (AMD EPYC).", "r²SCAN+rVV10 relaxation in our DFT code (102 atoms): 1,000 s on 60 vCPUs (Intel Xeon).", "r²SCAN+rVV10 single point in our DFT code (102 atoms): 260 s on 60 vCPUs (AMD EPYC).", "r²SCAN+rVV10 single points on the whole and its two parts in our DFT code (102 atoms): 253 s on 60 vCPUs (AMD EPYC)."]}